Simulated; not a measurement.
{"formula": "LaMg2Sn", "space_group": "P4/mmm", "property": "plasma frequency and Fermi velocity", "method": {"name": "r²SCAN", "program": "The DFT code and BoltzTraP2 26.3.1", "known_error": "In our tests on 28 metals, its plasma frequencies missed the measured ones by 13% in the median and were mostly too high, most of all in the magnets Fe and FeSn, at 1.7 and 2.6 times the measured."}, "notes": ["BoltzTraP2 interpolated the bands from 448 irreducible k-points. The sums over the Fermi surface are at 300 K, without spin–orbit coupling. The plasma frequency is Drude's, unscreened. All electrons are taken to have one mean free path λ, which isn't calculated. Correlations that make electrons heavier are left out."], "structure": {"cell": {"a": 4.673, "c": 4.92}, "sites": [["La", "1a", 0, 0, 0], ["Mg", "2e", 0, 0.5, 0.5], ["Sn", "1c", 0.5, 0.5, 0]], "relaxed_in": "r²SCAN", "starting_structure": "a calculated one from the Alexandria database"}, "values": {"plasma_frequency_eV": 4.38, "rms_fermi_velocity_1e5_m_per_s": 6.87, "resistivity_times_mean_free_path_1e-16_ohm_m2": 18.1, "lowest_plasma_frequency_eV": 4.35, "highest_plasma_frequency_eV": 4.4, "resistivity_times_mean_free_path_along_best_axis_1e-16_ohm_m2": 17.7, "resistivity_times_mean_free_path_along_worst_axis_1e-16_ohm_m2": 19.1}, "ground_state": {"method": "r²SCAN", "program": "dft", "energy_above_hull_meV_per_atom": 91, "magnetic_order": "none"}, "notes_on_the_results": {"notes": ["The plasma frequency is 4.40 eV in the ab plane and 4.35 along c, with a root mean square of 4.38. On their own k-mesh, these sums have 0.42 states per eV and atom at the Fermi level.", "The resistivity times λ is 17.7 × 10⁻¹⁶ Ω m² in the ab plane and 19.1 along c, with a harmonic mean of 18.1."]}, "run_times": {"this_property": ["r²SCAN single point with band energies, 5 runs (4 atoms, 392 k-points): from 8 s (bands at 80 k-points) to 17 s (bands at 320 k-points) on 4 vCPUs (AMD EPYC), summing to 70 s.", "BoltzTraP2, band interpolation and Boltzmann transport, 3 runs (4 atoms, 4 bands): from 8 s (80 irreducible k-points) to 9 s (448 irreducible k-points) on 4 vCPUs (AMD EPYC), summing to 25 s.", "Together these used 6.3 vCPU-minutes."]}}